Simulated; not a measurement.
{"formula": "Li3SbS4", "space_group": "Pmn2_1", "property": "band gap", "method": {"name": "HSE06, without phonons or spin–orbit coupling, but for the values that name the coupling", "program": "dft", "known_error": "In our tests on 150 semiconductors to which it gave 1 to 4 eV, HSE06 missed the measured gap by 0.3 eV on average, and was up to about 1 eV too narrow in ionic ones."}, "notes": ["HSE06's band edges were sought on its k-mesh, at points where the ground state's bands lie at or near their edges, and where its own levels pointed to a narrower gap. So a place that symmetry doesn't fix is usually taken from those bands, and is only rough.", "The change that spin–orbit coupling makes to the gap is from HSE06 made self-consistent with it.", "Coordinates of k are in the reciprocal axes of the conventional cell."], "values": {"band_gap_eV": 3.36, "gap_type": "indirect", "valence_top_at": "Γ", "conduction_bottom_at": "near k = (0, 0, 0.37)", "least_direct_gap_eV": 3.42, "least_direct_gap_at": "Γ", "band_gap_with_spin_orbit_eV": 3.34, "least_direct_gap_with_spin_orbit_eV": 3.4}, "structure": {"cell": {"a": 7.972, "b": 6.857, "c": 6.423}, "sites": [["Li", "2a", 0, 0.155, 0], ["Li", "4b", 0.2463, 0.3265, 0.4953], ["Sb", "2a", 0, 0.828, 0.4925], ["S", "2a", 0, 0.1496, 0.6155], ["S", "2a", 0, 0.8199, 0.1269], ["S", "4b", 0.2407, 0.6669, 0.6135]], "relaxed_in": "r²SCAN", "starting_structure": "a calculated one from the Materials Project"}, "ground_state": {"method": "r²SCAN", "program": "dft", "energy_above_hull_meV_per_atom": 0, "band_gap_eV": 2.64, "band_gap_with_spin_orbit_eV": 2.64, "magnetic_order": "none"}, "run_times": {"this_property": ["HSE06 single point with band energies, 2 runs (16 atoms): 15 s (3×3×3 k-mesh, bands at 2 k-points) and 47 s (36 k-points, bands at 7 k-points) on 16 vCPUs (AMD EPYC).", "HSE06+SOC single point with band energies (16 atoms, 3×3×3 k-mesh, bands at 2 k-points): 3.0 min on 16 vCPUs (AMD EPYC).", "Together these used 65 vCPU-minutes."]}}